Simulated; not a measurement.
{"formula": "GaAlN2", "space_group": "P3m1", "property": "point defect", "of": {"defect": "Al on Ga's site"}, "method": {"name": "HSE06 supercell at one k-point, with the atoms held where r²SCAN left them after a search in PBEsol, and corrected for its size", "program": "VASP 6.6.1, with our DFT code for the band gap and the permittivities, and pydefect 0.10.1 for the correction", "known_error": "This sort of defect wasn't checked systematically, but donors' levels deeper than 0.1 eV were 0.3 eV from measured ones on average, and anion vacancies' 0.5 eV."}, "notes": ["Charges from +2 to −2 were calculated, in a supercell of 64 atoms whose images lie 9.8 Å apart. There, at one mean-value k-point, away from Γ, VASP relaxed 14 defect structures with PBEsol, and then, with r²SCAN, the best at each charge that the defect held. A relaxation stops, often at its first step in the second functional, once it is predicted to gain under 4 meV more in the first or 8 meV in the second, and that gain is counted. One that runs out of steps may have up to 50 meV left. The size correction (after Kumagai and Oba) uses a static permittivity of 8.6 to 9.7 by axis.", "VASP then ran HSE06 on one of the defect's structures and on the perfect cell, with the atoms held. Those are the states that were stable in r²SCAN or might become so, and the hybrid hasn't tested any other charge. The valence-band top is the perfect cell's highest level, moved by r²SCAN's step from its k-point to the true top, and the gap of 4.2 eV is HSE06's by our DFT code.", "An electron that might trap itself beside it wasn't sought. Only the nearest neighbours are listed, so longer bonds may be left out.", "The remaining notes are on the crystal's structure and ground state.", "The gap in r²SCAN is typically 20 to 30% too narrow, by our tests."], "caution": "Some of these results are doubtful; see the notes after them.", "values": {"host_band_gap_eV": 4.21, "stable_charges": [0], "transition_levels": []}, "structure": {"cell": {"a": 3.143, "c": 5.093}, "sites": [["Ga", "1a", 0, 0, 0], ["Al", "1b", "1/3", "2/3", 0.498], ["N", "1a", 0, 0, 0.3851], ["N", "1b", "1/3", "2/3", 0.8698]], "relaxed_in": "r²SCAN", "starting_structure": "a calculated one from the Materials Project"}, "ground_state": {"method": "r²SCAN", "program": "our DFT code", "energy_above_hull_meV_per_atom": 8, "magnetic_order": "none"}, "notes_on_the_results": {"notes": ["The defect is neutral at every Fermi level, with no level found in the gap. No positive state was found to be stable in the gap. No negative state was found to be stable in the gap.", "Counting from the valence-band top, the study from r²SCAN's energies, in the same gap, has no level in the gap.", "At a charge of 0, it has 4 N at 1.88 to 1.91 Å, where Ga had 4 N at 1.93 to 1.96 Å.", "HSE06 often makes so wide a gap too narrow, by a few tenths of an eV or, in the widest, by over 2 eV, so levels may lie further from one edge or both than is given, and one just inside the true gap may be missed."]}, "run_times": {"this_property": ["Our DFT code, r²SCAN single point (4 atoms, 243 k-points): 3 s on 4 vCPUs (AMD EPYC 9R45).", "Our DFT code, HSE06 single point (4 atoms, 144 k-points): 5 s on 16 vCPUs (AMD EPYC).", "Our DFT code, r²SCAN single point with band energies (4 atoms, 450 k-points, bands at 4 k-points): 4 s on 4 vCPUs (AMD EPYC).", "Our DFT code, r²SCAN DFPT Γ-point phonons, permittivity and Born charges with their ground state (4 atoms, 243 k-points, further k-points of its own for the field's response): 25 s on 4 vCPUs (Intel Xeon Platinum 8259CL).", "pydefect, finite-size charge corrections, 15 runs: 2 to 3 s each on 4 vCPUs, summing to 34 s.", "Its runs, timed or not, include those on the perfect crystal, and the semilocal search for the defect's structures."]}}